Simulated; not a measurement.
{"formula": "Zr2Ti4Ga3N3", "space_group": "C2/c", "property": "plasma frequency and Fermi velocity", "method": {"name": "r²SCAN", "program": "The DFT code and BoltzTraP2 26.3.1", "known_error": "In our tests on 28 metals, its plasma frequencies missed the measured ones by 13% in the median and were mostly too high, most of all in the magnets Fe and FeSn, at 1.7 and 2.6 times the measured."}, "notes": ["BoltzTraP2 interpolated the bands from 4016 irreducible k-points. The sums over the Fermi surface are at 300 K, without spin–orbit coupling. The plasma frequency is Drude's, unscreened. All electrons are taken to have one mean free path λ, which isn't calculated. Correlations that make electrons heavier are left out."], "values": {"plasma_frequency_eV": 2.54, "rms_fermi_velocity_1e5_m_per_s": 3.07, "resistivity_times_mean_free_path_1e-16_ohm_m2": 24.9, "lowest_plasma_frequency_eV": 1.92, "highest_plasma_frequency_eV": 3.01, "resistivity_times_mean_free_path_along_best_axis_1e-16_ohm_m2": 18.5, "resistivity_times_mean_free_path_along_worst_axis_1e-16_ohm_m2": 36.7}, "structure": {"cell": {"a": 9.222, "b": 5.323, "c": 13.695, "beta": 103.02}, "sites": [["Zr", "8f", 0.0448, 0.0818, 0.8911], ["Ti", "8f", 0.11, 0.4107, 0.0804], ["Ti", "8f", 0.2262, 0.4192, 0.4197], ["Ga", "4e", 0, 0.4726, 0.25], ["Ga", "8f", 0.2222, 0.1376, 0.2512], ["N", "4c", 0.25, 0.25, 0], ["N", "8f", 0.0841, 0.2515, 0.4999]], "relaxed_in": "r²SCAN", "starting_structure": "a calculated one from the Open Quantum Materials Database"}, "ground_state": {"method": "r²SCAN", "program": "dft", "energy_above_hull_meV_per_atom": 15, "magnetic_order": "none"}, "notes_on_the_results": {"notes": ["The plasma frequency is 3.01 eV at 9° from a, 2.56 along b and 1.92 at 9° from the normal to the ab plane, with a root mean square of 2.54. On their own k-mesh, these sums have 0.36 states per eV and atom at the Fermi level.", "The resistivity times λ is 18.5 × 10⁻¹⁶ Ω m² at 11° from a, 25.5 along b and 36.7 at 11° from the normal to the ab plane, with a harmonic mean of 24.9."]}, "run_times": {"this_property": ["r²SCAN single point with band energies, 13 runs (24 atoms, 160 k-points): from 14 s (bands at 70 k-points) to 2.4 min (bands at 734 k-points) on 16 vCPUs, summing to 15 min.", "BoltzTraP2, band interpolation and Boltzmann transport, 4 runs (24 atoms, 10 bands): from 3 s (70 irreducible k-points) to 10 s (1,469 irreducible k-points) on 4 vCPUs (AMD EPYC), summing to 19 s.", "BoltzTraP2, band interpolation and Boltzmann transport (24 atoms, 10 bands, 4,016 irreducible k-points): 60 s on 32 vCPUs (Intel Xeon).", "Together these used 4.4 vCPU-hours."]}}